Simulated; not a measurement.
{"formula": "Y2O3", "space_group": "P-3m1", "property": "point defect", "of": {"defect": "interstitial O"}, "method": {"name": "r²SCAN supercell at one k-point, searched from several starting structures in PBEsol, relaxed in VASP, given its energies by single points in our DFT code, corrected for its size, and set against HSE06's band edges", "program": "VASP 6.6.1 for the supercells' structures, with our DFT code for their energies, our DFT code for the band edges and the permittivity, and pydefect 0.10.1 for the correction", "known_error": "This sort of defect wasn't checked systematically, but donors' levels deeper than 0.1 eV were 0.4 eV from measured ones on average, and anion vacancies' 0.6 eV; formation energies were 0.5 eV off for Schottky and Frenkel pairs, nearly all in halides, and a like calculation of neutral oxygen vacancies was 0.8 eV off. All those tests but the oxygen vacancies' had VASP's energies for the supercells, and not our DFT code's. The cells weren't relaxed again in our DFT code, which would usually change the energies only slightly."}, "notes": ["Charges from +2 to −2 were calculated, in a supercell of 70 atoms whose images lie 9.7 Å apart. There, at one mean-value k-point, away from Γ, VASP relaxed 21 defect structures with PBEsol, and then, with r²SCAN, the best at each charge that the defect held. A relaxation stops, often at its first step in the second functional, once it is predicted to gain under 4 meV more in the first or 8 meV in the second, and that gain is counted. One that runs out of steps may have up to 50 meV left. The size correction (after Kumagai and Oba) uses a static permittivity of 18.7 to 19.1 by axis.", "The remaining notes are on the crystal's structure and ground state.", "The gap in r²SCAN is typically 20 to 30% too narrow, by our tests."], "caution": "Some of these results are doubtful; see the notes after them.", "values": {"host_band_gap_eV": 5.75, "stable_charges": [2, 0, -2], "transition_levels": [{"charges": "+2/0", "above_valence_band_eV": 0.04, "below_conduction_band_eV": 5.7}, {"charges": "0/-2", "above_valence_band_eV": 2.59, "below_conduction_band_eV": 3.16}], "formation_energy_with_fermi_level_at_valence_band_top_eV": {"+2": 1.5, "+1": 1.82, "0": 1.59, "-2": 6.77}, "formation_energy_with_fermi_level_in_mid_gap_eV": 1.02, "growth_for_these_energies": {"favours_the_defect": "most", "chemical_potentials_from_elements_at_0_K_eV": {"O": -1.1}, "in_equilibrium_with": ["O₂ gas at 1000 K and 1 bar"]}, "opposite_growth": {"chemical_potentials_from_elements_at_0_K_eV": {"O": -6.36}, "in_equilibrium_with": ["elemental Y"], "adds_to_formation_energy_eV": 5.26}}, "structure": {"cell": {"a": 3.656, "c": 5.847}, "sites": [["Y", "2d", "1/3", "2/3", 0.2492], ["O", "1a", 0, 0, 0], ["O", "2d", "1/3", "2/3", 0.6467]], "relaxed_in": "r²SCAN", "starting_structure": "a calculated one from the Open Quantum Materials Database"}, "ground_state": {"method": "r²SCAN", "program": "our DFT code", "energy_above_hull_meV_per_atom": 55, "magnetic_order": "none"}, "notes_on_the_results": {"notes": ["Aligned by the mean electrostatic potential, HSE06's valence-band top lies 0.73 eV below r²SCAN's, and its conduction-band bottom 0.32 eV above r²SCAN's, whose gap is 4.69 eV with the supercell's settings. Unless it is said below, a deep level stays put while those edges move, so its depth changes by that edge's shift.", "The formation energies and levels are from single points in our DFT code with r²SCAN, at the same k-point, on the structures that VASP relaxed: the perfect cell's and the defect's at charges of +2, +1, 0, −1 and −2, and also as the trapped hole distorts it. The elements' energies are our DFT code's too, as the chemical potentials are. The structures, the spins, the orbitals that decide which states count and the relaxation that follows a capture are VASP's. So are r²SCAN's own gap and band edges above, and the energy by which the perfect crystal traps a carrier, which therefore compares only roughly with the energies here.", "The level (+2/0) takes more than one electron at once (negative U), and there the charge +1 lies 0.27 eV higher. The level (0/−2) takes more than one electron at once (negative U), and there the charge −1 lies 0.44 eV higher with its hole self-trapped (and its self-interaction taken out).", "At a charge of −2, it has 6 Y at 2.38 to 2.41 Å and 6 O at 2.48 Å. At a charge of 0, it has 1 O at 1.48 Å, and one O atom has moved 0.7 Å away from it. At a charge of +2, it has 2 O at 1.48 to 1.55 Å.", "From its element at 0 K, whatever else that would form, it costs 1.10 eV less.", "The following capture's numbers are only for information, and aren't settled, since one of its two states is never stable. At a charge of −1 the defect can capture an electron from the conduction-band bottom, which frees 3.60 eV. The atoms then move, by 2.9 amu^½ Å in mass-weighted distance, and give 1.27 eV to phonons, so the emission peaks at 2.33 eV. Of that relaxation, 0.38 eV is the correction for the cell's size, mostly for the ions' polarisation beyond it. The motion and its forces are only those within the cell. By the forces that set off that motion, the phonons' mean energy is 58 meV, and so the Huang–Rhys factor is 22. That makes the band 0.64 eV wide at half its height in the cold, and 0.71 eV at 300 K. The two states' parabolas cross 1.1 eV up, which is the classical barrier to capture without light. Any error in HSE06's gap passes into these energies. This capture is at the level (−1/−2), 2.15 eV above the valence-band top and 3.60 eV below the conduction-band bottom. That isn't among the levels above, since the state at a charge of −1 misses being stable by 0.44 eV where it comes nearest. In that state the hole traps itself. 54% of its orbital is on one O, with 24% in all on two more O nearby. The first O's 6 bonds to Y, of 2.38 to 2.41 Å, lengthen by between 0.04 and 0.10 Å. Farther out, two O at 2.48 Å move most, by 0.17 Å inwards.", "That near the valence-band top, and at so high a charge, (+2/0) may not lie in the gap at all, given the error of the correction for the cell's size.", "With the Fermi level at the valence-band top, the formation energy is 4.62 eV at a charge of −1. By these runs that charge is never stable.", "O₂ is taken as no richer than at 1000 K and 1 bar, and all else is at 0 K. With the Fermi level less than 2.36 eV below the conduction-band bottom its energy is below zero, so it would form until it had pushed the Fermi level back.", "The level (+2/0) lies inside r²SCAN's own valence band, and would leave the gap if it moved with that edge to HSE06's. By this method, the last hole at a charge of +2 is bound hardly more deeply, if at all, than one that traps itself in the perfect crystal, which gains 0.33 eV with its self-interaction avoided. So it may belong or pass to the host, and that charge may not be stable. Only its likeliest places were calculated, so a lower one may have been missed. Only the nearest neighbours are listed, so longer bonds may be left out. HSE06 often makes so wide a gap too narrow, by a few tenths of an eV or, in the widest, by over 2 eV, so levels may lie further from one edge or both than is given, and one just inside the true gap may be missed. The edges' error also passes into the formation energies of charged states, and of those with a shallow or localised carrier.", "The remaining notes are on the crystal's structure and ground state.", "The crystal lies 55 meV per atom above another structure of this formula, a measured one (COD 1513300) in space group Ia-3."]}, "run_times": {"this_property": ["Our DFT code, r²SCAN single point, 8 runs: from 2 s (5 atoms, 196 k-points) to 1.8 min (71 atoms, 1 k-point, spin-polarised, charged cell) on 4 vCPUs, summing to 7.0 min.", "Our DFT code, HSE06 single point with band energies (5 atoms, 100 k-points, bands at 2 k-points): 12 s on 16 vCPUs (AMD EPYC).", "Our DFT code, r²SCAN single point with band energies, 2 runs (5 atoms, 320 k-points): 6 s (bands at 4 k-points) and 10 s (bands at 24 k-points) on 4 vCPUs.", "Our DFT code, r²SCAN DFPT Γ-point phonons, permittivity and Born charges with their ground state (5 atoms, 196 k-points, further k-points of its own for the field's response): 24 s on 4 vCPUs (Intel Xeon Platinum 8175M).", "pydefect, finite-size charge corrections, 25 runs: 2 to 6 s each on 4 vCPUs, summing to 74 s.", "Its runs, timed or not, include those on the perfect crystal, and any on an element, but not those behind its hull of competing phases."]}}